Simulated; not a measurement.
{"material": "amorphous Si₉₅La₅ oxide", "nominal_atomic_percent": {"La": 1.68, "O": 66.39, "Si": 31.93}, "how_its_cells_were_made": "The learned potential PET-MAD-S 1.6 cooled 6 melts of about 101 atoms (starting temperature 4400 to 4500 K) at 96 to 99 K/ps, with its pressure corrected to DFT's, to 45% of their starting temperature, and then to 300 K in a few ps. VASP, in r²SCAN+rVV10 without spin, then relaxed each glass's atoms and volume at 0 K. Springs kept the hot anions from pairing. So fast a quench leaves more disorder than a real glass has, and the composition may really crystallise or unmix.", "cell": "Number 3 of 6. One cell's values scatter about the glass's.", "atoms_in_the_cell": {"La": 2, "O": 67, "Si": 32}, "structure": {"method": "A learned potential's quench, last relaxed in r²SCAN+rVV10 by our DFT code.", "cubic_cell_side_angstrom": 11.564, "positions_angstrom": {"La": [[3.41, 10.6, 2.31], [4.04, 1.59, 10.81]], "O": [[7.49, 4.81, 2.87], [4.91, 0.7, 1.55], [7.2, 11.44, 0.67], [0.09, 5.94, 1.45], [2.77, 11.04, 11.39], [6.51, 10.14, 8.05], [10.58, 0.84, 9.42], [9.18, 1.31, 0.0], [0.1, 10.93, 1.98], [10.37, 3.33, 10.37], [10.46, 1.55, 2.65], [8.4, 11.02, 9.89], [7.93, 6.74, 4.72], [9.68, 10.44, 7.73], [1.49, 3.0, 4.52], [0.58, 3.06, 7.12], [2.06, 7.32, 8.55], [2.08, 8.97, 6.42], [6.07, 3.21, 4.35], [7.68, 9.42, 4.92], [8.69, 2.82, 4.1], [0.16, 1.51, 0.27], [10.89, 1.71, 5.2], [9.06, 5.59, 9.85], [7.84, 3.23, 9.53], [1.83, 4.97, 9.76], [4.19, 6.0, 10.13], [3.64, 8.61, 10.69], [4.43, 10.88, 9.48], [1.63, 1.36, 2.42], [11.48, 6.77, 10.07], [9.67, 10.3, 0.41], [2.07, 9.9, 8.99], [6.23, 2.79, 7.45], [8.43, 1.22, 7.9], [7.06, 2.16, 2.16], [4.07, 5.0, 4.56], [4.69, 6.53, 2.53], [2.16, 6.24, 3.15], [4.58, 9.01, 6.8], [3.47, 10.16, 4.52], [3.7, 7.56, 4.83], [9.6, 7.23, 0.17], [4.06, 2.78, 5.96], [11.1, 8.47, 1.84], [6.28, 1.02, 9.34], [5.71, 7.36, 0.15], [4.97, 0.54, 7.12], [3.71, 2.72, 3.31], [6.9, 7.79, 6.84], [9.22, 9.94, 2.89], [1.61, 3.92, 2.05], [4.96, 9.09, 1.98], [9.72, 4.01, 7.9], [7.09, 7.42, 2.33], [8.94, 0.24, 4.57], [0.21, 5.67, 7.77], [0.0, 8.72, 7.87], [3.86, 2.34, 8.66], [2.52, 5.93, 0.55], [10.95, 4.37, 5.53], [3.57, 3.65, 11.34], [9.5, 6.5, 2.69], [9.39, 8.12, 9.15], [6.82, 11.25, 3.2], [9.43, 8.15, 6.46], [5.57, 7.91, 9.07]], "Si": [[7.23, 2.12, 8.51], [2.13, 2.79, 3.06], [3.16, 10.06, 10.18], [3.07, 5.07, 10.84], [4.5, 3.45, 4.57], [9.88, 6.95, 10.17], [0.15, 0.98, 1.81], [4.78, 7.47, 10.4], [9.23, 4.06, 9.44], [7.33, 3.26, 3.34], [6.47, 0.64, 1.92], [1.6, 5.53, 1.81], [1.59, 8.76, 7.93], [10.46, 7.01, 1.53], [8.01, 8.03, 5.7], [5.56, 11.37, 8.43], [1.04, 6.17, 9.06], [5.59, 7.65, 1.74], [10.52, 1.77, 10.77], [3.48, 8.98, 5.59], [8.58, 11.37, 11.45], [11.11, 4.36, 7.17], [9.99, 8.85, 7.81], [4.68, 2.17, 7.32], [10.4, 9.9, 1.8], [9.31, 0.09, 8.7], [9.71, 1.57, 4.12], [0.26, 2.97, 5.52], [5.87, 8.67, 7.69], [7.96, 6.34, 3.15], [3.67, 6.36, 3.77], [8.12, 10.58, 3.9]]}}, "density": {"method": "The volume that VASP's r²SCAN+rVV10 gave after the learned potential's quench.", "known_error": "It was 4% from the measured density (root mean square) in 45 oxide glasses and dense films.", "g_per_cm3": 2.41}, "thermal_conductivity": {"method": "Calculated by the harmonic theory of Allen and Feldman, in r²SCAN+rVV10 without spin, by our plane-wave PAW DFT code. That relaxed the cell's atoms again at its volume, to 0.003 eV/Å, and found its force constants by perturbation theory, at 500 eV and Γ. They were interpolated to 4×4×4 wavevectors, with the long-ranged forces of the Born charges. A mode's diffusivity sums its couplings to the others by the heat flux, and we gave that sum's delta function a Gaussian's standard deviation of 1.5 meV, which is four spacings of the lower half of the modes. The modes have Bose–Einstein statistics, and the structure is frozen at every temperature. Anharmonicity, the long free paths of sound waves, any electrons' heat and a film's interfaces are left out.", "known_error": "It usually reads low, and it failed its check on films. For about 55 bulk oxide glasses at room temperature, it gave a median 0.8 of the measured value, and 0.65 to 1.1 for eight in ten. About a quarter of those were measured as diffusivities, which we multiplied by our own heat capacities. For 19 oxide and nitride films the median was 0.8 too, but that range was 0.5 to 1.6, and it predicted the changes between one laboratory's films no better than assuming none. In–Zn and In–Ga–Zn oxides read 0.45 to 0.75, and no oxide of Hf or Zr could be checked. Other temperatures are nearly unchecked, and the cold values can be much lower still, as Si₃N₄'s was at 100 K.", "at_300_k_w_per_m_k": 0.788, "along_x_y_and_z_at_300_k_w_per_m_k": [0.679, 0.825, 0.861], "by_temperature_w_per_m_k": {"100 K": 0.397, "150 K": 0.546, "200 K": 0.652, "250 K": 0.73, "300 K": 0.788, "400 K": 0.87, "500 K": 0.922, "600 K": 0.955}}, "dielectric_response": {"method": "Perturbation theory in r²SCAN+rVV10 by our DFT code, on a shifted 2×2×2 mesh, with the ions' part from the harmonic modes at Γ. One soft mode can dominate that part in a cell.", "known_error": "These weren't themselves checked against measurements. In 356 oxide cells both constants were a median 2% above those of a method in VASP, whose static constant erred by about 25% against measured oxides. That one was 1.6 to 1.8 times too high for five of nine films with much La or Zr, and only 0.4 to 0.6 of the four highest measured constants, those of Nb₂O₅, SrTa₂O₆, LaLuO₃ and a bismuth borate.", "electronic_dielectric_constant": 2.21, "static_dielectric_constant": 4.29, "mean_born_charges_e": {"La": 3.71, "O": -1.64, "Si": 3.19}}, "run_times": ["r²SCAN+rVV10 relaxation, perturbation theory with a field and Allen–Feldman sums in our DFT code (101 atoms): 482 s on 16 vCPUs (AMD EPYC)."]}